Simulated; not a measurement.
{"formula": "Sr3Al2MoO9", "space_group": "P-3m1", "property": "Bader charges", "method": {"name": "r²SCAN, with Bader's analysis of the density", "program": "our DFT code", "known_error": "In our tests on over 100 crystals, our DFT code's and VASP's mean charges of an element differed by 0.01 e in the median, and by about 0.3 e at most, in perchlorates, where our DFT code's match a calculation with all the electrons."}, "notes": ["Sites are numbered by element in the order of the structure's list, and are given only where an element's atoms differ by 0.05 e or more.", "A Bader charge is not an oxidation state: in a salt it's usually smaller, and in an alloy it also counts how the atoms share the space.", "Our own script averages the atoms' charges, and gives any maximum of the density on a bond between two like atoms of a non-metal or metalloid to those atoms.", "The remaining notes are on the crystal's structure and ground state.", "The gap in r²SCAN is typically 20 to 30% too narrow, by our tests."], "structure": {"cell": {"a": 5.422, "c": 6.67}, "sites": [["Sr", "1a", 0, 0, 0], ["Sr", "2d", "1/3", "2/3", 0.3167], ["Al", "2d", "1/3", "2/3", 0.8526], ["Mo", "1b", 0, 0, 0.5], ["O", "3e", 0.5, 0, 0], ["O", "6i", 0.167, 0.833, 0.6651]], "relaxed_in": "r²SCAN", "starting_structure": "a calculated one from the Alexandria database"}, "values": {"mean_charges_e": {"Sr": 1.62, "Al": 2.6, "Mo": 2.83, "O": -1.43}, "charges_of_unlike_sites_e": {"O1": -1.64, "O2": -1.33}, "mean_basin_volumes_Å3": {"Sr": 14.9, "Al": 3.2, "Mo": 8.2, "O": 12.3}}, "ground_state": {"method": "r²SCAN", "program": "our DFT code", "energy_above_hull_meV_per_atom": 2, "magnetic_order": "none"}, "run_times": {"this_property": ["Our DFT code, r²SCAN single point with Bader charges (15 atoms, 288 k-points): 12 s on 4 vCPUs (AMD EPYC)."]}}